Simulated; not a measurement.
{"formula": "RbKAgF6", "space_group": "Cm", "property": "altermagnetism and spin splitting", "method": {"name": "r²SCAN", "program": "dft", "known_error": "Its classing of a given order agreed with a second analysis for all 137 antiferromagnets in our tests, so it is as sure as the calculated order and structure."}, "notes": ["The remaining notes are on the crystal's structure and ground state.", "r²SCAN can choose the wrong magnetic order, or give one to a crystal that really has none."], "caution": "The crystal's structure or ground state is in some doubt; see the notes after the results.", "structure": {"cell": {"a": 10.416, "b": 5.764, "c": 4.718, "beta": 90.13}, "sites": [["Rb", "2a", 0, 0, 0], ["K", "2a", 0.3441, 0, 0.5614], ["Ag", "2a", 0.6709, 0, 0.2842], ["F", "2a", 0.4946, 0, 0.0638], ["F", "2a", 0.844, 0, 0.5115], ["F", "4b", 0.0966, 0.259, 0.5138], ["F", "4b", 0.2466, 0.2573, 0.0585]], "relaxed_in": "r²SCAN", "starting_structure": "a calculated one from the Alexandria database"}, "values": {"is_altermagnet": false, "largest_spin_moment_within_a_sphere_μB": 0.37}, "ground_state": {"method": "r²SCAN", "program": "dft", "energy_above_hull_meV_per_atom": 4, "magnetic_order": "antiferromagnetic"}, "notes_on_the_results": {"notes": ["In the calculated order, spins are parallel out to 5.76 Å, and opposed in all of the Ag–Ag pairs at 5.95 Å and in none at 7.45 Å. The real crystal's pattern can be another.", "It isn't an altermagnet, since a translation takes one spin's atoms to the other's, which makes the two spins' bands the same at every k-point. None of the orders that were searched is one.", "The remaining notes are on the crystal's structure and ground state.", "Without a U, the gap in r²SCAN of a compound with moments on an open d shell can be several times too narrow."]}}